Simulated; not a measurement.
{"material": "amorphous Sb₁₆As₁₄Se₇₀", "nominal_atomic_percent": {"As": 14.0, "Sb": 16.0, "Se": 70.0}, "how_its_cells_were_made": "A learned potential (a NEP) cooled 6 melts of about 100 atoms (starting temperature 1200 K) at 0.7 K/ps, under 0.3 GPa, and another, PET-MAD, annealed them. VASP, in r²SCAN+rVV10 without spin, then relaxed each glass's atoms and volume at 0 K. The melts were cooled under a load, which was chosen to bring six trial glasses near their measured densities. So fast a quench leaves more disorder than a real glass has, and the composition may really crystallise or unmix.", "cell": "Number 2 of 6. One cell's values scatter about the glass's.", "atoms_in_the_cell": {"As": 14, "Sb": 16, "Se": 70}, "structure": {"method": "A learned potential's quench, last relaxed in r²SCAN+rVV10 by our DFT code.", "cubic_cell_side_angstrom": 14.498, "positions_angstrom": {"As": [[8.59, 5.23, 0.76], [10.57, 12.72, 3.21], [6.56, 6.58, 12.54], [5.0, 13.66, 3.98], [11.37, 6.15, 9.47], [11.56, 13.12, 6.39], [3.28, 9.98, 4.08], [6.79, 9.63, 5.13], [10.67, 10.27, 7.6], [6.74, 2.38, 4.64], [8.84, 7.11, 3.39], [11.68, 10.25, 11.04], [7.79, 2.99, 10.23], [2.45, 4.27, 0.54]], "Sb": [[12.08, 5.68, 1.88], [4.19, 6.11, 8.93], [14.11, 0.22, 2.62], [14.15, 7.24, 11.66], [1.52, 6.99, 5.44], [10.79, 1.47, 9.15], [2.43, 11.96, 13.58], [11.7, 14.14, 12.33], [14.16, 8.76, 2.39], [12.33, 10.81, 0.08], [4.33, 0.31, 10.22], [3.66, 3.78, 5.86], [1.61, 3.01, 9.75], [13.37, 2.72, 14.17], [3.58, 8.81, 11.6], [0.23, 13.78, 10.12]], "Se": [[1.67, 9.48, 13.39], [3.16, 6.26, 12.09], [1.83, 1.29, 3.7], [7.92, 5.28, 9.29], [14.14, 6.76, 0.71], [13.11, 4.35, 6.63], [10.75, 5.15, 14.17], [13.39, 3.44, 2.18], [8.78, 3.22, 3.64], [9.38, 12.29, 7.01], [10.0, 2.84, 11.21], [6.68, 12.71, 11.87], [12.75, 7.43, 7.96], [3.36, 8.61, 9.03], [10.94, 4.57, 7.71], [6.1, 8.92, 12.02], [9.79, 9.54, 9.73], [8.58, 6.4, 11.23], [0.3, 0.61, 0.18], [9.75, 8.39, 5.24], [10.33, 0.21, 4.27], [10.35, 11.25, 12.95], [6.97, 0.36, 3.29], [10.42, 13.55, 10.19], [13.55, 7.4, 4.48], [8.23, 1.8, 8.23], [7.9, 11.86, 0.6], [3.87, 13.01, 7.42], [13.88, 0.74, 7.27], [13.75, 12.46, 12.12], [7.94, 8.3, 6.76], [5.66, 11.65, 8.2], [4.21, 2.87, 9.69], [7.61, 3.58, 13.76], [12.74, 11.48, 7.92], [0.9, 4.1, 13.2], [5.73, 12.8, 0.93], [3.6, 0.49, 2.43], [13.97, 8.75, 9.47], [1.45, 4.56, 4.69], [8.63, 11.21, 2.71], [4.35, 10.92, 0.49], [12.94, 2.25, 5.67], [2.71, 7.79, 3.26], [1.77, 11.47, 9.68], [4.63, 6.14, 6.36], [2.1, 0.41, 11.59], [4.83, 0.25, 6.14], [11.57, 13.23, 1.16], [0.78, 12.41, 2.46], [1.49, 12.7, 4.71], [7.76, 7.36, 14.44], [5.94, 0.44, 12.27], [1.7, 5.45, 8.78], [11.95, 8.38, 12.59], [12.03, 11.49, 4.63], [4.57, 9.53, 6.07], [13.09, 5.07, 10.79], [6.59, 7.96, 3.37], [3.6, 11.64, 11.11], [5.03, 3.77, 3.65], [11.56, 9.31, 2.05], [3.91, 2.73, 13.86], [1.61, 1.44, 7.58], [1.31, 10.47, 5.4], [7.23, 12.77, 9.57], [8.96, 5.19, 4.87], [13.17, 1.46, 11.11], [5.9, 2.61, 0.6], [3.51, 6.36, 14.43]]}}, "density": {"method": "The volume that VASP's r²SCAN+rVV10 gave after the learned potential's quench.", "known_error": "It was about 4% under the measured density in 32 chalcogenide glasses and films.", "g_per_cm3": 4.64}, "thermal_conductivity": {"method": "Calculated by the harmonic theory of Allen and Feldman, in r²SCAN+rVV10 without spin, by our plane-wave PAW DFT code. That relaxed the cell's atoms again at its volume, to 0.003 eV/Å, and found its force constants by perturbation theory, at 300 eV and Γ. They were interpolated to 4×4×4 wavevectors. The long-ranged forces of the Born charges are left out in this cell, where the filled and empty levels at that k-point, which may be a defect's, lie within 0.5 eV, and the levels there are smeared by 0.05 eV. A mode's diffusivity sums its couplings to the others by the heat flux, and we gave that sum's delta function a Gaussian's standard deviation of 0.34 meV, which is four spacings of the lower half of the modes. The modes have Bose–Einstein statistics, and the structure is frozen at every temperature. Anharmonicity, the long free paths of sound waves, any electrons' heat and a film's interfaces are left out.", "known_error": "It usually reads low, and it failed its check on changes. For about 35 chalcogenide glasses and films at room temperature, it gave a median of about 0.75 of the measured value, and 0.6 to 1.15 for eight in ten. Most bulk selenides read about 0.7, as did Ge₂Sb₂Te₅, the best-measured film, while one laboratory's films and two Te-rich glasses mostly read high. It followed the changes among bulk Ge–Ga–Se glasses, but among like tellurides it did worse than assuming none. Other temperatures are unchecked, and many such glasses soften or crystallise below 600 K.", "at_300_k_w_per_m_k": 0.13, "along_x_y_and_z_at_300_k_w_per_m_k": [0.123, 0.143, 0.124], "by_temperature_w_per_m_k": {"100 K": 0.121, "150 K": 0.126, "200 K": 0.128, "250 K": 0.129, "300 K": 0.13, "400 K": 0.131, "500 K": 0.131, "600 K": 0.131}}, "run_times": ["r²SCAN+rVV10 relaxation, perturbation theory and Allen–Feldman sums in our DFT code (100 atoms): 983 s on 16 vCPUs (AMD EPYC)."]}